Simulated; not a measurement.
{"formula": "CuH10As4O16", "space_group": "P-1", "property": "magnetic ground state among collinear orders", "method": {"name": "r²SCAN+U+rVV10 (U = 3 eV on Cu)", "program": "dft", "known_error": "It can choose the wrong order, or give one to a crystal that really has none, and on three antiferromagnets of divalent Cu in our tests, r²SCAN with a U made the strongest coupling 1.3 to 1.9 times the measured one. Its competing phases and elements may have used one too. Put on one zero, their energies agreed within 0.13 meV per atom in nine of ten, but about one magnetic run in fifty ended in another state."}, "notes": ["The moments are spins alone, and a site's is that within a sphere whose radius is about 0.4 of its atom's shortest bond.", "A label such as O4 counts that element's sites, in the structure's order.", "In our tests on ten oxides and oxychlorides of divalent Cu, the gap in r²SCAN with a U missed measured ones by 0.4 eV on average, and was from 1.0 too narrow to 0.4 too wide."], "caution": "Some of these results are doubtful; see the notes after them.", "values": {"magnetic_order": "antiferromagnetic", "kind_of_order_is_decided_in_this_method": true, "net_moment_μB_per_formula_unit": 0.0, "site_moments_μB": {"Cu": [0.75, -0.75], "O4": [0.04, -0.04], "O6": [0.04, -0.04]}, "list_of_orders": [{"order": "the ground state's order (spins opposed in all of the Cu–Cu pairs at 5.36 Å, none at 7.51 Å and all at 8.08 Å)", "energy_meV_per_magnetic_atom": -1.9}, {"order": "spins opposed in all of the Cu–Cu pairs at 5.36 Å, all at 7.51 Å and none at 8.08 Å", "energy_meV_per_magnetic_atom": -1.9}, {"order": "spins opposed in all of the Cu–Cu pairs at 5.36 Å, none at 7.51 Å and none at 8.08 Å", "energy_meV_per_magnetic_atom": -1.9}, {"order": "spins opposed in all of the Cu–Cu pairs at 5.36 Å, all at 7.51 Å and all at 8.08 Å", "energy_meV_per_magnetic_atom": -1.9}, {"order": "parallel spins", "energy_meV_per_magnetic_atom": 0}]}, "structure": {"cell": {"a": 5.364, "b": 7.506, "c": 8.076, "alpha": 105.92, "beta": 97.73, "gamma": 93.84}, "sites": [["Cu", "1a", 0, 0, 0], ["H", "2i", 0.0217, 0.4102, 0.2157], ["H", "2i", 0.0948, 0.1103, 0.427], ["H", "2i", 0.3336, 0.288, 0.927], ["H", "2i", 0.4139, 0.9609, 0.3042], ["H", "2i", 0.4348, 0.4598, 0.3446], ["As", "2i", 0.04, 0.2827, 0.6995], ["As", "2i", 0.4156, 0.8089, 0.7909], ["O", "2i", 0.1029, 0.2448, 0.4914], ["O", "2i", 0.1134, 0.904, 0.2735], ["O", "2i", 0.1348, 0.5317, 0.2646], ["O", "2i", 0.1425, 0.789, 0.8659], ["O", "2i", 0.3154, 0.3633, 0.842], ["O", "2i", 0.3299, 0.1554, 0.0544], ["O", "2i", 0.4104, 0.9753, 0.6817], ["O", "2i", 0.4111, 0.6008, 0.6361]], "relaxed_in": "r²SCAN+U+rVV10 (U = 3 eV on Cu)", "starting_structure": "a calculated one from the Materials Project"}, "ground_state": {"method": "r²SCAN+U+rVV10", "program": "dft", "energy_above_hull_meV_per_atom": 6}, "notes_on_the_results": {"notes": ["By their coarse meshes of k-points, the list's energies can be several meV off.", "Spins are opposed in all of the Cu–Cu pairs at 5.36 Å and in none at 7.51 Å. The spins form alternating (1 0 −1) layers, 4.7 Å apart.", "This is the lowest state found from nine collinear starts. The list's distances and energies, per Cu, are from rougher runs with fewer k-points, on the structure relaxed from parallel spins. With the full k-points, and relaxed only where that promised a gain, this state lies 1.9 meV per Cu below parallel spins. Relaxing this order promised next to no gain, so its structure is the one to which the parallel start relaxed. The list leaves out further states, from 0.0 up.", "The electrons with a U may settle in several states, and this is the lowest that a search found in this cell."]}}